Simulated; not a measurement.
{"material": "Fm-3m Al(100) on Fm-3m Ca(100)", "family": "joints between two conductors", "design": {"substrate": "Ca", "film": "Al", "fit": 1}, "method": "One abrupt interface between two stoichiometric slabs in vacuum, at 0 K, with the film strained to the substrate. Indices are on the axes of each space group's standard setting. Each crystal was relaxed beforehand in r²SCAN+rVV10 in VASP. The learned potential PET-MAD ranked its faces and endings, and with D3 chose the arrangement, and but for magnetic metals and some other magnets set the film's thinning and inner displacements and each slab's far face, which DFT holds as they are. r²SCAN+rVV10 in our DFT code (PAW, 480 eV, dipole correction) relaxed up to 6 Å on each side of the interface, and the same atoms of each slab alone, for up to three pairs of endings. The values are those of the pair with the highest work of separation less the cost of its two cuts, which is the potential's less what the bare slabs gain in DFT.", "check_against_measurements": {"summary": "The works were compared with published values for 30 pairs. The 6 pairs of solid elements, whose values rest on estimated surface energies, were 0.27 J/m² off (root mean square), but the 24 of a metal on a carbide, nitride or boride, mostly measured as liquid drops and then raised by 28% (the median by which the solid metals' calculated surface energies exceed their liquids' measured surface tensions), were 1.3 J/m² too high on average, and their differences hardly beat predicting none (1.15 against 1.26 J/m²). The work functions of 41 faces, nearly all of elements, were 0.31 eV off, and 0.11 eV too low on average. Works between other compounds, and the distance, are unchecked. About a fifth of the library was added after this comparison: most of its magnets, ordered alloys and semimetals, every crystal of over 24 atoms, and those with Pr, Nd or a noble gas.", "properties": {"work of separation": {"bar": "missed, with an error in a change of 1.18 J/m², against a bar of 0.45 and 1.44 for predicting no change", "least_change_taken_as_resolved": "1.45 J/m²"}, "contact potential": {"bar": "missed, with an error in a change of 0.41 eV, against a bar of 0.30 and 0.82 for predicting no change", "least_change_taken_as_resolved": "0.45 eV"}}}, "warnings": ["Nothing tests how far the two crystals would react in time, or whether this interface could be grown. Other faces, endings or oxygen contents can give very different values."], "substrate": {"formula": "Ca", "space_group": "Fm-3m", "lattice_lengths_A": [5.555, 5.555, 5.555], "face": "(100)", "cells_in_the_ending": 1, "outer_planes_before_relaxing": "Ca, Ca at 2.8 Å", "bare_work_function_eV": 2.85}, "film": {"formula": "Al", "space_group": "Fm-3m", "lattice_lengths_A": [3.978, 3.978, 3.978], "face": "(100)", "cells_in_the_ending": 1, "outer_planes_before_relaxing": "Al, Al at 2.0 Å", "note": "The lattice lengths are the unstrained crystal's, and the bare levels the strained film's.", "bare_work_function_eV": 4.25}, "fit": "2 cells of Al(100) on 1 of Ca(100), with [010] along [011], in 15.4 Å² and 17 atoms; the film is strained by −1.2% and −1.2% in the plane and +1.5% along its normal", "values": {"work_of_separation_J_per_m2": 1.7, "shortest_distance_across_A": 3.26, "contact_potential_eV": 1.41}, "standard_errors": {}, "definitions": {"work_of_separation_J_per_m2": "The energy to part the interface into two relaxed slabs, with the film still strained.", "shortest_distance_across_A": "The shortest distance between an atom of the substrate and one of the film.", "contact_potential_eV": "The film's work function less the substrate's, on the bare faces that join."}, "search": ["the learned potential PET-MAD, with D3's dispersion, relaxed 32 placings, and has a work of separation of 1.80 J/m² for this one"], "other_endings": [], "bonding": "shortest distance across 3.26 Å (Al–Ca, the film's atom first); contacts within 1.17 times their covalent radii and 0.7 Å of both atoms' shortest: Al–Ca 25.9 per nm² at 3.26 Å", "structure": {"cell_A": [[3.928, 0.0, 0.0], [0.0, 3.928, 0.0], [0.0, 0.0, 38.4]], "symbols": "Ca Ca Ca Ca Ca Al Al Al Al Al Al Al Al Al Al Al Al", "substrate_atoms": 5, "positions_from_the_learned_potential_A": [[3.93, 3.92, 7.29], [1.96, 1.96, 9.97], [0.0, 0.0, 12.73], [1.96, 1.96, 15.51], [3.92, 3.93, 18.39], [3.92, 3.92, 31.11], [3.92, 1.96, 29.07], [3.92, 3.93, 27.03], [3.92, 1.96, 25.0], [3.92, 3.93, 22.99], [3.92, 1.96, 20.97], [1.95, 1.96, 31.11], [1.95, 3.93, 29.07], [1.95, 1.96, 27.03], [1.95, 3.93, 25.0], [1.95, 1.96, 22.99], [1.96, 3.92, 20.97]], "relaxed_positions_A": [[3.93, 3.92, 7.29], [1.96, 1.96, 9.97], [0.0, 0.0, 12.73], [1.96, 1.96, 15.52], [3.92, 3.93, 18.45], [3.92, 3.92, 31.2], [3.92, 1.96, 29.15], [3.92, 3.93, 27.12], [3.92, 1.96, 25.03], [3.92, 3.93, 23.04], [3.92, 1.96, 21.04], [1.96, 1.96, 31.2], [1.95, 3.93, 29.15], [1.95, 1.96, 27.12], [1.96, 3.93, 25.03], [1.96, 1.96, 23.03], [1.96, 3.93, 21.04]], "largest_force_eV_per_A": 0.02}, "run_times": ["structure search with the learned potential PET-MAD and D3 (17 atoms): 61 s on 16 vCPUs (Intel Xeon).", "r²SCAN+rVV10 relaxation of a slab in our DFT code, 2 runs (12 to 17 atoms): 16 to 29 s each on 16 vCPUs (Intel Xeon).", "r²SCAN+rVV10 single point of a slab in our DFT code, 2 runs (12 to 17 atoms): 14 to 25 s each on 16 vCPUs (Intel Xeon).", "r²SCAN+rVV10 relaxation of a slab in our DFT code (5 atoms): 20 s on 16 vCPUs (AMD EPYC).", "r²SCAN+rVV10 single point of a slab in our DFT code (5 atoms): 18 s on 16 vCPUs (AMD EPYC)."]}